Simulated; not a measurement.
{"formula": "Ti2IrGa", "space_group": "Cmmm", "property": "relaxed structure and formation energy", "method": {"name": "r²SCAN", "program": "dft", "known_error": "On alloys and other crystals with few anions or none in our tests, it missed measured formation enthalpies by 0.05 eV per atom and volumes by 1.5% on average. Its competing phases and elements may have used any of our builds. Put on one zero, their energies agreed within 0.13 meV per atom in nine of ten, but about one magnetic run in fifty ended in another state."}, "notes": ["A learned potential took the relaxation's first steps, and DFT finished it. No distortion of lower symmetry was looked for, except any that an order of spins or orbitals brings, so the crystal may be unstable against one.", "The values with spin–orbit coupling rest on a further run, with no atom moved and the spins started along c. All the others leave it out.", "The hull is built from a list of measured and predicted phases of these elements, in the same method. Most of those were relaxed by a learned potential and then loosely by DFT, which in a few left the potential's cell as it was.", "In our tests the cohesive energies of 22 transition metals missed by 0.4 eV per atom on average, and a compound carries its elements' errors in proportion.", "The states at the Fermi level are averaged over about 0.1 eV.", "The formation energy is relative to ω-Ti (lower in r²SCAN than its usual form), fcc Ir and α-Ga.", "Our list of phases has no other structure of this formula, so none was compared."], "caution": "Some of these results are doubtful; see the notes after them.", "values": {"formation_energy_eV_per_atom": -0.717, "energy_above_hull_meV_per_atom": 35, "cohesive_energy_eV_per_atom": 5.55, "band_gap_eV": 0.0, "states_at_fermi_level_per_eV_per_atom": 0.64, "unenhanced_sommerfeld_coefficient_mJ_per_K2_per_mol_of_atoms": 1.51, "density_g_per_cm3": 9.82, "volume_Å3_per_atom": 15.12, "magnetic_order": "antiferromagnetic", "kind_of_order_is_decided_in_this_method": true, "net_moment_μB_per_formula_unit": 0.0, "formation_energy_with_spin_orbit_eV_per_atom": -0.716, "band_gap_with_spin_orbit_eV": 0.0, "states_at_fermi_level_with_spin_orbit_per_eV_per_atom": 0.65, "dimensions_of_bonding": 3, "is_polar": false, "nearest_neighbours_Å": {"Ti–Ga": 2.75, "Ti–Ir": 2.75}, "neighbours": {"Ti": "4 Ir at 2.75 Å, 4 Ga at 2.75 Å and 4 Ti (2 at 2.78 and 2 at 2.89 Å) [cuboctahedron]", "Ir": "8 Ti at 2.75 Å, 2 Ga at 2.78 Å and 2 Ir at 2.89 Å [cuboctahedron]", "Ga": "8 Ti at 2.75 Å, 2 Ir at 2.78 Å and 2 Ga at 2.89 Å [cuboctahedron]"}, "lowest_mixture_of_other_formulas": [{"formula": "TiIrGa", "space_group": "P-62m", "share_of_atoms": 0.469, "formation_energy_eV_per_atom": -0.865, "structure_is_from": "Alexandria"}, {"formula": "Ti2Ir", "space_group": "I4/mmm", "share_of_atoms": 0.281, "formation_energy_eV_per_atom": -0.781, "structure_is_by_analogy": true}, {"formula": "Ti5Ga3", "space_group": "I4/mcm", "share_of_atoms": 0.25, "formation_energy_eV_per_atom": -0.507, "structure_is_from": "the Materials Project"}], "energy_above_that_mixture_meV_per_atom": 35}, "structure": {"cell": {"a": 5.55, "b": 7.543, "c": 2.888}, "sites": [["Ti", "4e", 0.25, 0.25, 0], ["Ir", "2c", 0.5, 0, 0.5], ["Ga", "2d", 0, 0, 0.5]], "relaxed_in": "r²SCAN", "before_relaxation": {"source": "a calculated one from the Open Quantum Materials Database", "space_group": "Cmmm", "cell": {"a": 5.581, "b": 7.482, "c": 2.913}, "sites": [["Ti", "4e", 0.25, 0.25, 0], ["Ir", "2c", 0.5, 0, 0.5], ["Ga", "2d", 0, 0, 0.5]]}}, "notes_on_the_results": {"notes": ["DFT often gives a metal weak moments that the real one lacks, so this one's may not be real."]}, "run_times": {"relaxation_and_ground_state": ["The learned potential PET-MAD, first guess at the structure, which DFT may not use (4 atoms): 14 s on 4 vCPUs (AMD EPYC).", "r²SCAN single point, 13 runs: from 5 s (4 atoms, 576 k-points, light settings) to 14 s (8 atoms, 294 k-points, spin-polarised, light settings) on 4 vCPUs (AMD EPYC), summing to 2.3 min.", "r²SCAN single point (8 atoms, 1,764 k-points, spin-polarised): 28 s on 16 vCPUs (AMD EPYC).", "r²SCAN relaxation (4 atoms, 640 k-points, 5 steps): 13 s on 4 vCPUs (AMD EPYC).", "r²SCAN relaxation, 3 runs: from 12 s (4 atoms, 3,528 k-points, 5 steps) to 48 s (8 atoms, 1,764 k-points, spin-polarised, 4 steps) on 16 vCPUs (AMD EPYC), summing to 76 s.", "r²SCAN single point with band energies (8 atoms, 1,764 k-points, bands at 320 k-points, spin-polarised): 27 s on 16 vCPUs (Intel Xeon).", "r²SCAN single point with density of states (8 atoms, 162 k-points, 1,296-point k-mesh for the density of states, spin-polarised): 14 s on 16 vCPUs (AMD EPYC).", "r²SCAN+SOC single point with density of states (8 atoms, 162 k-points, 1,296-point k-mesh for the density of states): 34 s on 16 vCPUs (AMD EPYC).", "Together these used 59 vCPU-minutes."]}}